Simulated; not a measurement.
{"material": "amorphous SiO₂/largely crystalline HfO₂ with an oxide layer of 50% P and 50% Tc", "family": "dipole layers between amorphous silica and largely crystalline hafnia", "design": {"dopant": "P", "codopant": "Tc", "share": 50}, "added_cations_1e14_per_cm2": {"P": 3.63, "Tc": 3.63}, "method": "Learned potentials made this structure. NEP89 quenched the two films, and PET-MAD relaxed them, and then, with every mass set to 25 u, melted the middle of the stack at 5000 K, held it at 3200 K for 4.5 ps, cooled it to 1400 K in 9 ps and then to 100 K, and relaxed it. r²SCAN at 500 eV (PAW, Γ point, dipole correction) then relaxed it for up to 12 steps, towards 0.12 eV/Å. Atoms tagged 0 stayed where the potentials put them, and those tagged 2 moved as one body. The undoped stacks' and crystalline oxides' values were calculated beforehand in the DFT code, with the same PAW files. A threshold shift is the vacuum step of a blank, which is the same stack with a layer of HfO₂, less this stack's. In trials with P alone, no chain of bonds joined the silica to the hafnia in 3 of 16 cells. The shift of such a cell is that of two separate faces with the oxide between them, and not of a bonded gate stack. In trials with Tc alone, no chain of bonds joined the silica to the hafnia in 8 of 11 cells. The shift of such a cell is that of two separate faces with the oxide between them, and not of a bonded gate stack.", "check_against_measurements": "This method missed its check: for six elements, differences between mean shifts were 0.32 V off, where 0.25 was allowed and predicting no change gives 0.44. That supports a large change's direction, and not its size. The other quantities are unchecked. No measured shift was compared for P. No measured shift was compared for Tc.", "limits": "There is no silicon channel, gate metal or fixed charge, and the layer was put at the interface by hand. The potentials have no explicit long-range electrostatics. PET-MAD's energies favour large dipoles more than r²SCAN's do, so it probably exaggerates differences between layers. The slab's free faces can set its gap. The melt's height is fixed by an assumed volume for each oxide, which the added thickness mostly repeats.", "note": "This is one small glass. Its step scatters from glass to glass by 0.6 to 1.2 V, depending on the layer, so only the mean of many is a prediction. A state's shares are as the DFT code divides it among the atoms, and another division would give other shares.", "zero_of_the_shifts": "The blank only adds HfO₂ to HfO₂, which should shift nothing, yet its vacuum step lies 0.26 ± 0.05 V from that of the stack with no layer, for an unknown cause. So the zero of these shifts is unsure by about that much, and those from the blank were mostly more negative than the measured ones.", "r2SCAN": {"vacuum_step_hafnia_less_silica_eV": -0.389, "slab_gap_eV": 1.172, "highest_filled_state_shares": {"O": 0.95, "Si": 0.0, "Hf": 0.05, "P": 0.0, "Tc": 0.0}, "lowest_empty_state_shares": {"O": 0.5, "Si": 0.01, "Hf": 0.01, "P": 0.0, "Tc": 0.49}, "threshold_shift_V": -0.158, "largest_force_left_eV_per_angstrom": 0.52, "dopants": {"P": {"effective_coordination_number": 3.93, "oxygen_bond_angstrom": 1.535, "share_of_its_oxygens_on_Si": 0.06, "share_of_its_oxygens_on_Hf": 0.88}, "Tc": {"effective_coordination_number": 3.84, "oxygen_bond_angstrom": 1.711, "share_of_its_oxygens_on_Si": 0.12, "share_of_its_oxygens_on_Hf": 0.31}}, "Si_O_Si_bridges": 46, "oxygens_on_one_Si": 4, "O_O_bonds": 0}, "structure_from_the_learned_potentials": {"cell_angstrom": [10.5, 10.5, 32.0], "elements": "O O Si Si O O O O O Si O O O Si Si Si O O Si O Si O O Si O Si O Si O O O O O O O Si Si O Si O Si Si Si O O O Si Si O Si O O O O Si O O Si O O O O O O Si O O O O O Si O Hf O O O O Hf Hf Hf O O O O O Hf O Hf O Hf O O O O Hf Hf O O Hf O O O Hf Hf Hf O O O O Hf O O Hf O O Hf Hf O O O O O O O O Hf O Hf O O O O Hf O O O Hf Hf O Hf O O Hf O O P P Tc O O O O O O O O O Tc O O O O Tc O O P O O P O O O O O O Tc", "tags": "01011100010100111110101100111011011000000010000101000001101110110101001122121222111121212111222212121112122211222112112212211112111212212221121211111111111111111111111111111111", "positions_angstrom": [[4.548, 9.423, 6.521], [9.836, 3.505, 9.583], [1.286, 8.733, 9.13], [0.67, 2.64, 9.942], [3.7, 1.748, 13.302], [3.526, 0.796, 10.84], [8.358, 1.677, 8.691], [8.595, 7.397, 7.984], [8.01, 4.345, 7.796], [4.564, 6.372, 10.526], [7.079, 8.586, 6.031], [0.612, 1.646, 11.199], [4.397, 6.359, 8.908], [4.321, 5.8, 7.411], [5.675, 8.703, 12.286], [3.448, 0.414, 12.424], [8.909, 8.794, 10.073], [8.845, 5.309, 13.03], [9.569, 6.152, 11.897], [0.946, 1.65, 8.673], [9.36, 7.384, 9.391], [2.76, 8.645, 8.442], [5.924, 1.248, 9.914], [3.412, 3.307, 13.599], [8.089, 6.135, 5.805], [7.242, 4.876, 6.452], [7.174, 9.187, 11.945], [4.409, 1.836, 9.981], [4.565, 9.784, 12.73], [6.336, 0.711, 5.549], [4.999, 7.835, 11.093], [3.155, 5.879, 11.169], [6.229, 2.314, 7.589], [5.768, 5.406, 11.069], [2.161, 3.958, 12.832], [0.662, 1.818, 7.062], [0.393, 9.435, 6.455], [3.767, 2.085, 8.523], [6.037, 2.273, 5.991], [2.039, 2.406, 6.486], [8.977, 3.139, 8.26], [6.831, 1.205, 8.589], [0.72, 0.094, 11.636], [0.237, 0.528, 6.156], [6.647, 10.227, 7.968], [4.456, 2.57, 5.85], [3.451, 2.866, 7.106], [8.767, 9.005, 11.673], [1.895, 8.942, 6.014], [1.933, 4.857, 11.484], [9.952, 2.892, 6.977], [6.951, 3.549, 5.479], [3.434, 4.455, 7.388], [9.718, 8.455, 5.862], [8.378, 7.651, 6.397], [4.495, 3.225, 10.786], [1.763, 3.801, 10.253], [3.227, 8.516, 6.868], [9.722, 10.225, 12.137], [0.62, 5.719, 11.784], [1.916, 10.458, 12.745], [3.613, 6.975, 6.541], [9.295, 3.074, 16.153], [4.699, 4.194, 13.193], [6.135, 9.835, 6.471], [8.928, 6.165, 10.379], [0.512, 7.299, 9.307], [9.441, 7.707, 12.37], [0.296, 9.447, 8.068], [5.799, 5.492, 6.845], [5.508, 3.989, 11.795], [1.25, 9.572, 10.487], [1.492, 0.144, 24.991], [5.326, 8.898, 24.512], [10.323, 0.376, 17.857], [0.123, 0.148, 26.464], [3.436, 1.222, 22.234], [9.329, 1.894, 26.091], [1.491, 7.144, 24.99], [9.329, 8.892, 26.094], [6.647, 3.68, 22.863], [4.05, 8.968, 16.153], [6.505, 0.399, 22.68], [1.372, 3.273, 17.569], [5.372, 7.147, 26.47], [2.17, 4.056, 19.237], [8.183, 0.144, 26.519], [1.48, 1.961, 22.028], [2.604, 1.894, 24.707], [0.37, 5.411, 22.276], [4.24, 3.823, 21.646], [5.248, 9.148, 20.908], [0.124, 7.147, 26.464], [8.183, 3.645, 26.518], [4.076, 8.893, 26.095], [6.74, 7.144, 24.996], [2.383, 0.872, 16.835], [0.076, 5.4, 24.507], [6.77, 0.07, 20.743], [7.852, 1.894, 24.708], [9.581, 8.68, 21.448], [2.122, 2.288, 20.165], [3.509, 10.404, 20.674], [1.491, 3.644, 24.99], [7.52, 5.499, 22.07], [8.183, 7.143, 26.521], [5.372, 0.146, 26.468], [7.852, 5.395, 24.707], [5.724, 10.106, 18.231], [5.309, 2.201, 22.383], [7.854, 8.894, 24.708], [5.372, 3.646, 26.47], [4.076, 5.394, 26.096], [4.121, 6.341, 21.748], [1.366, 3.713, 22.873], [4.076, 1.893, 26.097], [0.896, 8.932, 22.229], [3.945, 2.904, 18.015], [0.077, 8.898, 24.507], [5.326, 5.399, 24.513], [6.552, 7.138, 22.841], [0.123, 3.646, 26.462], [2.931, 3.645, 26.518], [7.679, 1.943, 20.699], [5.96, 7.732, 13.635], [0.914, 9.452, 18.473], [1.138, 0.207, 22.96], [6.741, 0.143, 24.996], [3.029, 8.976, 22.008], [2.255, 6.481, 14.941], [9.208, 6.3, 22.539], [2.931, 0.144, 26.519], [10.204, 2.329, 17.626], [0.076, 1.899, 24.505], [2.605, 8.894, 24.704], [1.381, 9.967, 20.391], [9.328, 5.394, 26.092], [6.74, 3.645, 24.996], [5.325, 1.9, 24.512], [8.656, 4.201, 14.676], [5.169, 1.21, 20.453], [2.93, 7.144, 26.517], [4.793, 8.057, 22.506], [2.604, 5.394, 24.706], [1.38, 7.069, 22.818], [4.594, 5.128, 20.904], [8.905, 8.163, 20.146], [4.59, 8.914, 17.747], [1.938, 5.785, 17.597], [6.082, 5.239, 20.617], [6.836, 3.11, 12.035], [3.831, 5.138, 19.581], [10.07, 8.1, 19.099], [3.11, 9.432, 18.717], [7.386, 5.877, 15.424], [9.322, 3.049, 19.239], [4.858, 1.391, 16.004], [1.218, 6.561, 16.25], [6.782, 0.968, 13.446], [7.987, 9.332, 19.719], [9.006, 3.992, 21.508], [8.621, 8.25, 14.736], [7.145, 7.538, 15.007], [6.87, 3.332, 14.524], [10.241, 5.797, 15.789], [9.017, 2.684, 20.709], [3.078, 3.349, 15.219], [1.048, 8.26, 16.744], [7.309, 2.326, 13.373], [8.84, 2.589, 13.417], [10.085, 1.755, 21.262], [6.551, 8.328, 16.362], [0.985, 5.06, 20.399], [8.158, 6.873, 20.286], [4.976, 7.359, 18.245], [3.485, 2.144, 16.557]]}, "structure_after_r2SCAN": {"cell_angstrom": [10.5, 10.5, 32.0], "elements": "O O Si Si O O O O O Si O O O Si Si Si O O Si O Si O O Si O Si O Si O O O O O O O Si Si O Si O Si Si Si O O O Si Si O Si O O O O Si O O Si O O O O O O Si O O O O O Si O Hf O O O O Hf Hf Hf O O O O O Hf O Hf O Hf O O O O Hf Hf O O Hf O O O Hf Hf Hf O O O O Hf O O Hf O O Hf Hf O O O O O O O O Hf O Hf O O O O Hf O O O Hf Hf O Hf O O Hf O O P P Tc O O O O O O O O O Tc O O O O Tc O O P O O P O O O O O O Tc", "tags": "01011100010100111110101100111011011000000010000101000001101110110101001122121222111121212111222212121112122211222112112212211112111212212221121211111111111111111111111111111111", "positions_angstrom": [[4.548, 9.423, 6.521], [9.841, 3.5, 9.58], [1.286, 8.733, 9.13], [0.648, 2.608, 9.963], [3.698, 1.787, 13.376], [3.505, 0.882, 10.881], [8.358, 1.677, 8.691], [8.595, 7.397, 7.984], [8.01, 4.345, 7.796], [4.58, 6.369, 10.522], [7.079, 8.586, 6.031], [0.501, 1.583, 11.186], [4.397, 6.359, 8.908], [4.321, 5.8, 7.411], [5.623, 8.713, 12.316], [3.431, 0.473, 12.456], [8.896, 8.727, 10.136], [8.904, 5.085, 12.918], [9.576, 6.065, 11.878], [0.946, 1.65, 8.673], [9.363, 7.355, 9.394], [2.76, 8.645, 8.442], [5.915, 1.238, 9.908], [3.5, 3.371, 13.636], [8.089, 6.135, 5.805], [7.242, 4.876, 6.452], [7.142, 9.143, 11.996], [4.414, 1.859, 9.98], [4.526, 9.814, 12.73], [6.336, 0.711, 5.549], [4.966, 7.835, 11.118], [3.188, 5.838, 11.166], [6.229, 2.314, 7.589], [5.822, 5.433, 11.035], [2.214, 4.012, 12.91], [0.662, 1.818, 7.062], [0.393, 9.435, 6.455], [3.767, 2.085, 8.523], [6.037, 2.273, 5.991], [2.039, 2.406, 6.486], [8.977, 3.139, 8.26], [6.831, 1.205, 8.589], [0.699, 0.05, 11.658], [0.237, 0.528, 6.156], [6.647, 10.227, 7.968], [4.456, 2.57, 5.85], [3.451, 2.866, 7.106], [8.733, 8.916, 11.737], [1.895, 8.942, 6.014], [1.954, 4.849, 11.522], [9.952, 2.892, 6.977], [6.951, 3.549, 5.479], [3.434, 4.455, 7.388], [9.718, 8.455, 5.862], [8.378, 7.651, 6.397], [4.542, 3.268, 10.74], [1.753, 3.736, 10.348], [3.227, 8.516, 6.868], [9.746, 10.087, 12.207], [0.665, 5.76, 11.785], [1.903, 10.506, 12.76], [3.613, 6.975, 6.541], [9.37, 3.049, 16.155], [4.773, 4.227, 13.15], [6.135, 9.835, 6.471], [8.963, 6.108, 10.353], [0.512, 7.299, 9.307], [9.289, 7.571, 12.451], [0.296, 9.447, 8.068], [5.799, 5.492, 6.845], [5.568, 4.007, 11.75], [1.262, 9.549, 10.503], [0.822, -0.115, 25.24], [4.657, 8.639, 24.761], [10.075, 0.17, 17.892], [-0.546, -0.111, 26.713], [2.81, 0.994, 22.622], [8.659, 1.635, 26.34], [0.821, 6.885, 25.239], [8.659, 8.633, 26.343], [5.928, 3.46, 23.057], [3.894, 9.122, 16.321], [5.832, 0.216, 22.831], [1.032, 2.89, 18.088], [4.702, 6.888, 26.719], [1.894, 3.508, 19.732], [7.514, -0.115, 26.768], [0.786, 1.68, 22.365], [1.934, 1.635, 24.956], [-0.247, 5.107, 22.505], [3.488, 3.576, 21.522], [4.578, 8.942, 21.114], [-0.546, 6.888, 26.713], [7.514, 3.386, 26.767], [3.406, 8.634, 26.344], [6.07, 6.885, 25.245], [2.516, 1.022, 16.512], [-0.593, 5.141, 24.756], [6.084, -0.146, 20.868], [7.182, 1.635, 24.956], [9.097, 8.225, 21.584], [1.654, 1.617, 20.509], [2.794, 10.281, 20.962], [0.822, 3.385, 25.239], [6.861, 5.244, 22.245], [7.513, 6.884, 26.77], [4.702, -0.113, 26.717], [7.183, 5.136, 24.956], [5.346, 10.027, 18.592], [4.634, 1.941, 22.621], [7.184, 8.634, 24.957], [4.702, 3.387, 26.719], [3.406, 5.135, 26.345], [3.492, 6.116, 21.975], [0.724, 3.442, 23.167], [3.407, 1.634, 26.346], [0.318, 8.614, 22.473], [3.7, 2.902, 18.179], [-0.593, 8.64, 24.756], [4.656, 5.14, 24.762], [5.91, 6.886, 23.056], [-0.546, 3.386, 26.711], [2.261, 3.386, 26.767], [7.114, 1.622, 20.755], [5.82, 7.757, 13.701], [0.351, 9.123, 18.667], [0.442, -0.071, 23.178], [6.071, -0.116, 25.245], [2.408, 8.782, 22.312], [2.341, 6.385, 15.219], [8.566, 5.945, 22.762], [2.262, -0.115, 26.768], [9.842, 2.136, 17.755], [-0.593, 1.64, 24.754], [1.935, 8.636, 24.953], [0.777, 9.477, 20.584], [8.658, 5.135, 26.341], [6.07, 3.386, 25.245], [4.655, 1.64, 24.761], [8.706, 4.119, 14.648], [4.468, 1.032, 20.684], [2.261, 6.885, 26.766], [4.168, 7.857, 22.714], [1.934, 5.136, 24.954], [0.762, 6.746, 23.037], [3.934, 4.997, 21.008], [8.307, 7.838, 20.314], [4.116, 8.982, 17.976], [1.469, 5.375, 17.605], [5.424, 5.038, 20.769], [6.873, 3.101, 12.01], [3.151, 5.141, 19.705], [9.362, 7.87, 19.146], [2.578, 9.534, 18.809], [7.389, 5.827, 15.254], [8.696, 2.748, 19.254], [5.173, 1.542, 16.321], [1.077, 6.357, 16.306], [6.69, 0.955, 13.388], [7.375, 9.037, 20.065], [8.286, 3.749, 21.517], [8.348, 8.41, 14.875], [6.974, 7.495, 15.085], [6.877, 3.283, 14.51], [10.163, 5.726, 15.52], [8.402, 2.442, 20.738], [3.332, 3.502, 15.283], [0.836, 7.988, 16.976], [7.292, 2.285, 13.354], [8.827, 2.449, 13.432], [9.532, 1.608, 21.34], [6.29, 7.99, 16.531], [0.518, 4.445, 20.709], [7.576, 6.539, 20.44], [4.365, 7.381, 18.385], [3.677, 2.241, 16.59]]}, "run_times": ["melt and quench of 2 cells with the learned potential PET-MAD, 64 runs (176 atoms): 3,109 to 8,227 s each on 4 vCPUs (AMD EPYC, Intel Xeon).", "r²SCAN relaxation, 126 runs (176 atoms): 161 to 2,006 s each on 16 vCPUs (AMD EPYC, Intel Xeon).", "HSE06 single point, 3 runs (176 atoms): 823 to 1,023 s each on 16 vCPUs (AMD EPYC)."]}